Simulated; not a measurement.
{"formula": "Na3CaIn3Cl8", "space_group": "R-3m", "property": "electric field gradients and quadrupole couplings", "method": {"name": "r²SCAN+rVV10", "program": "dft", "known_error": "In our tests on 74 crystals, 83 quadrupole couplings of various elements lay typically 10% from the measured ones, and within 25% four times in five, though small ones can be far off."}, "notes": ["The gradients are for atoms at rest. Vzz is the tensor's principal value of largest size. A coupling is the size of eQVzz/h, for the isotope's tabulated quadrupole moment Q (Stone, IAEA, INDC(NDS)-0833, 2021). A site's number counts its element's sites in the structure's order.", "Spin–orbit coupling is left out, which can move the gradients at and beside In. In our tests it moved some heavy elements' by next to nothing, and Bi's in Bi₂Se₃ by over half.", "The remaining notes are on the crystal's structure and ground state.", "The gap of a halide in r²SCAN+rVV10 is typically 25 to 35% too narrow, by our tests."], "values": {"sites": {"Na": {"Vzz_1e21_V_per_m2": 0.139, "asymmetry": 0.79, "isotope": "23Na", "quadrupole_coupling_size_MHz": 0.35, "highest_NQR_line_MHz": 0.192}, "Ca": {"Vzz_1e21_V_per_m2": 0.31, "asymmetry": 0.0, "isotope": "43Ca", "quadrupole_coupling_size_MHz": 0.302, "highest_NQR_line_MHz": 0.065}, "In": {"Vzz_1e21_V_per_m2": -2.79, "asymmetry": 0.22, "isotope": "115In", "quadrupole_coupling_size_MHz": 52.0, "highest_NQR_line_MHz": 8.63}, "Cl1": {"Vzz_1e21_V_per_m2": 1.21, "asymmetry": 0.0, "Vzz_axis": "along c", "isotope": "35Cl", "quadrupole_coupling_size_MHz": 2.39, "highest_NQR_line_MHz": 1.19}, "Cl2": {"Vzz_1e21_V_per_m2": 1.17, "asymmetry": 0.59, "Vzz_axis": "at 80° to its shortest bond (to Ca)", "isotope": "35Cl", "quadrupole_coupling_size_MHz": 2.3, "highest_NQR_line_MHz": 1.22}}}, "structure": {"cell": {"a": 8.026, "c": 22.272}, "sites": [["Na", "9d", 0.5, 0, 0.5], ["Ca", "3b", 0, 0, 0.5], ["In", "9e", 0.5, 0, 0], ["Cl", "6c", 0, 0, 0.2359], ["Cl", "18h", 0.1623, 0.8377, 0.5688]], "relaxed_in": "r²SCAN+rVV10", "starting_structure": "a calculated one from the Alexandria database"}, "ground_state": {"method": "r²SCAN+rVV10", "program": "dft", "energy_above_hull_meV_per_atom": 51, "magnetic_order": "none"}, "notes_on_the_results": {"notes": ["By Löwdin's projections, Cl1's p orbital along the axis of Vzz holds 1.85 electrons, and the two across it 1.88 each on average; Cl2's p orbital along the axis of Vzz holds 1.84 electrons, and the two across it 1.87 each on average. These counts move charge from anions to cations, so they compare only between sites with like neighbours, and to about 0.03 electron. In our tests an imbalance of under 0.2 electron followed the gradient poorly."]}, "run_times": {"this_property": ["r²SCAN+rVV10 single point with electric field gradients (15 atoms, 100 k-points): 19 s on 4 vCPUs (Intel Xeon).", "r²SCAN+rVV10 single point (15 atoms, 100 k-points): 19 s on 4 vCPUs (Intel Xeon).", "Together these used 2.5 vCPU-minutes."]}}